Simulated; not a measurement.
{"formula": "Ba2PtSn", "space_group": "P2_1/m", "property": "orbital make-up of the electronic states", "method": {"name": "r²SCAN, with Löwdin's projections of the states", "program": "our DFT code", "known_error": "In our tests on 61 crystals, our DFT code and VASP agreed within 0.05 eV on a centre and 1 point on a share nine times in ten, but another choice of orbitals often changes a share by 10 to 60% of itself, and typically moves a centre by 0.1 eV, or by 0.3 for an early metal's d and 0.7 for a metal's p."}, "notes": ["Our DFT code projects the states on free atoms' orbitals, made orthogonal by Löwdin's method, and our own script averages over energy, so counts and shares are approximate.", "A shell's centre is the mean energy of the middle 80% of its filled states, over all its element's atoms, and its marks are the means around their 10% and 90% points. Its count includes its share of the bonds, so a formally empty shell has one too.", "Energies are from the Fermi level, and states are counted down to −12 eV, or −17 for Ba 5p, Sn 5s and Sn 5p. A shell may have gaps between its marks, so its centre is a mean and needn't be a level. Weight in a distant band can pull a mark far out, and the centre too.", "Densities of states are of both spins, and are converged to about 5%, except beside narrow peaks and in dips. Those at the Fermi level are averaged over about 0.1 eV, so beside a steep edge they take in its tail.", "The rest of the states lies in shells that aren't named, such as most elements' outer s, or in no orbital, as between the atoms. Most metals' empty p shells aren't projected on, so their neighbours' counts and shares take in part of that weight.", "The empty d shell of Ba is projected on for the shares, and not for the counts.", "The d shell of Ba is wide enough to take in part of the neighbours' states, so its weight at the Fermi level can be too high.", "These states are calculated without spin–orbit coupling, which would split Ba 5p, Pt 5d and Sn 5p."], "caution": "The crystal's structure or ground state is in some doubt; see the notes after the results.", "structure": {"cell": {"a": 6.081, "b": 5.025, "c": 9.419, "beta": 99.88}, "sites": [["Ba", "2e", 0.2185, 0.25, 0.4514], ["Ba", "2e", 0.7275, 0.25, 0.9074], ["Pt", "2e", 0.1716, 0.25, 0.7779], ["Sn", "2e", 0.6842, 0.25, 0.264]], "relaxed_in": "r²SCAN", "starting_structure": "a calculated one from the Alexandria database"}, "values": {"filled_shells": {"Ba 5p": {"electrons_per_atom": 6.0, "centre_eV": -14.29, "lower_mark_eV": -14.6, "upper_mark_eV": -14.1}, "Pt 5d": {"electrons_per_atom": 9.4, "centre_eV": -2.92, "lower_mark_eV": -3.6, "upper_mark_eV": -2.1}, "Sn 5s": {"electrons_per_atom": 1.6, "centre_eV": -7.35, "lower_mark_eV": -7.9, "upper_mark_eV": -4.0}, "Sn 5p": {"electrons_per_atom": 3.8, "centre_eV": -1.91, "lower_mark_eV": -4.7, "upper_mark_eV": -0.6}}, "states_at_the_fermi_level_per_eV_per_atom": 0.095, "mean_states_per_eV_per_atom_in_ranges_from_the_fermi_level": {"−1.5 to 0 eV": 0.6, "−0.3 to 0 eV": 0.12, "0 to 0.3 eV": 0.54, "0 to 1.5 eV": 0.81}, "shares_at_the_fermi_level_percent": {"Ba 5d": 63, "Sn 5p": 15, "Pt 5d": 5, "Sn 5s": 2, "the rest": 15}, "states_at_the_fermi_level_per_eV_per_atom_of_its_element": {"Ba 5d": 0.12, "Pt 5d": 0.017, "Sn 5s": 0.009, "Sn 5p": 0.058}}, "ground_state": {"method": "r²SCAN", "program": "our DFT code", "energy_above_hull_meV_per_atom": 54, "magnetic_order": "none"}, "notes_on_the_results": {"notes": ["Within 1.5 eV of the Fermi level the density of states, per eV and atom and averaged over about 0.1 eV, is highest (1.15) at +1.45 eV. Within 1.5 eV of the Fermi level it is lowest (0.058) at −0.10 eV.", "The remaining notes are on the crystal's structure and ground state.", "The ground state's bands, in r²SCAN, touch or overlap only slightly, and that functional can close a real gap."]}, "run_times": {"this_property": ["Our DFT code, r²SCAN single point with density of states, 2 runs (8 atoms, 168 k-points, 1,001-point k-mesh for the density of states): 33 to 34 s each on 16 vCPUs (AMD EPYC).", "Of these, the runs added for the analysis of the shells (methods run: r²SCAN) used 9.1 vCPU-minutes.", "Of these, the runs added for the analysis of the Fermi level (methods run: r²SCAN) used 8.8 vCPU-minutes.", "A calculation may also rest on runs that weren't added for it."]}}